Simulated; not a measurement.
{"formula": "LuGe2", "space_group": "Cmcm", "property": "electric field gradients and quadrupole couplings", "method": {"name": "r²SCAN", "program": "dft", "known_error": "In our tests on 74 crystals, 83 quadrupole couplings of various elements lay typically 10% from the measured ones, and within 25% four times in five, though small ones can be far off."}, "notes": ["The gradients are for atoms at rest. Vzz is the tensor's principal value of largest size. A coupling is the size of eQVzz/h, for the isotope's tabulated quadrupole moment Q (Stone, IAEA, INDC(NDS)-0833, 2021). A site's number counts its element's sites in the structure's order.", "Spin–orbit coupling is left out, which can move the gradients at and beside Lu. In our tests it moved some heavy elements' by next to nothing, and Bi's in Bi₂Se₃ by over half."], "caution": "Some of these results are doubtful; see the notes after them.", "values": {"sites": {"Lu": {"Vzz_1e21_V_per_m2": -4.07, "asymmetry": 0.59, "isotope": "175Lu", "quadrupole_coupling_size_MHz": 343, "highest_NQR_line_MHz": 70.9}, "Ge1": {"Vzz_1e21_V_per_m2": -10.0, "asymmetry": 0.91, "Vzz_axis": "along a", "isotope": "73Ge", "quadrupole_coupling_size_MHz": 47.5, "highest_NQR_line_MHz": 7.35}, "Ge2": {"Vzz_1e21_V_per_m2": -14.7, "asymmetry": 0.03, "Vzz_axis": "along b", "isotope": "73Ge", "quadrupole_coupling_size_MHz": 69.6, "highest_NQR_line_MHz": 11.6}}}, "structure": {"cell": {"a": 3.946, "b": 15.798, "c": 3.842}, "sites": [["Lu", "4c", 0, 0.1048, 0.25], ["Ge", "4c", 0, 0.4479, 0.25], ["Ge", "4c", 0, 0.7468, 0.25]], "relaxed_in": "r²SCAN", "starting_structure": "a calculated one from the Materials Project"}, "ground_state": {"method": "r²SCAN", "program": "dft", "energy_above_hull_meV_per_atom": 8, "magnetic_order": "none"}, "notes_on_the_results": {"notes": ["By Löwdin's projections, Ge1's p orbital along the axis of Vzz holds 1.10 electrons, and the two across it 0.87 each on average; Ge2's p orbital along the axis of Vzz holds 1.10 electrons, and the two across it 0.79 each on average. These counts move charge from anions to cations, so they compare only between sites with like neighbours, and to about 0.03 electron. In our tests such counts followed large changes of a gradient, but not always those of about 10%.", "At Lu, a coarser mesh of k-points may change the gradient by up to a quarter, or by 0.04 × 10²¹ V/m² where it is small.", "Where the asymmetry is near 1, Vzz's sign and axis say little."]}, "run_times": {"this_property": ["r²SCAN single point with electric field gradients (6 atoms, 3,234 k-points): 22 s on 16 vCPUs (AMD EPYC).", "r²SCAN single point with electric field gradients (6 atoms, 1,584 k-points): 66 s on 4 vCPUs (AMD EPYC).", "r²SCAN single point (6 atoms, 800 k-points): 31 s on 4 vCPUs (AMD EPYC).", "Together these used 12 vCPU-minutes."]}}